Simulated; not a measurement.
{"formula": "RhSe2", "space_group": "Pa-3", "property": "a calculation that gave no result", "of": "the paramagnet's gap, local moment and mass enhancement, from its frontier d bands alone", "method": {"name": "DMFT on the frontier bands, starting from the crystal as relaxed in r²SCAN", "program": "Quantum ESPRESSO 7.5", "settings": {"bands": "r2scan", "kelvin": 600}, "in_general": "Dynamical mean-field theory, by quantum Monte Carlo without magnetic order, on only the r²SCAN d bands at the Fermi level, which must stand apart. U and J come from the constrained RPA, raised by 15% (PBEsol's by 30%) where only some d orbitals count. Only density–density terms are kept. Correlations between atoms, spin–orbit coupling and other bands, which may narrow a gap, are left out. Quantum ESPRESSO gives the bands, our DFT code U and J, w2dynamics the impurity's solution, and TRIQS the lattice sums. Our own scripts choose the bands, run the loop, fit the self-energy, and derive gaps, masses and γ."}, "notes": ["Its times may leave out other runs that it had begun."], "structure": {"cell": {"a": 6.049}, "sites": [["Rh", "4a", 0, 0, 0], ["Se", "8c", 0.3778, 0.3778, 0.3778]], "relaxed_in": "r²SCAN", "starting_structure": "a calculated one from the Materials Project"}, "notes_on_the_results": {"notes": ["In r²SCAN without spin, a group of 12 bands at the Fermi level stands apart, with gaps of 1.0 eV beneath it and 2.6 eV above. But this tool needs one band for each atomic orbital, and it takes five of each Rh's d orbitals, or 20 in the primitive cell, to hold most of the d states at the Fermi level. With as many bands as that, others cross or mix with them."]}, "run_times": {"this_calculation": ["Quantum ESPRESSO, r²SCAN ground state and orbital-projected bands (12 atoms): 6.7 min on 16 vCPUs (Intel Xeon)."]}}